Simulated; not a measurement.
{"formula": "Zr6TaIr5", "space_group": "Cmmm", "property": "optical response and colour of a metal", "method": {"name": "r²SCAN", "program": "dft", "known_error": "In our tests on 21 metals, its reflectance near 633 nm missed the measured one by 4 percentage points in the median, but by 19 to 28 in copper, TiN and AuAl₂, and in an earlier test by 38 in VN."}, "notes": ["The spectrum is that of independent particles, without local fields or spin–orbit coupling. The free electrons' damping isn't calculated, but taken as 0.1 eV. The transitions between bands are smeared by 0.1 eV, and their lifetimes, which would smooth peaks and dips, are left out.", "A reflectance is a flat surface's at normal incidence, and the colour is that of its mirror reflection in daylight. They and ε are means over polarisations. The film is free-standing and has that mean ε, and the sunlight is AM1.5G. The sphere is far smaller than the wavelength, and a value for a range is a mean over photon energy.", "The lowest plasmon is taken as the first energy at which ε₁ rises through zero with an ε₂ under 2, or under 5 if that zero is sharp. The strongest peak of energy loss can lie far higher. Over 8 eV ε₁ often grazes zero, so the plasmon can be many eV wide, and another zero could have counted. Its energy hasn't been tested against measurement."], "structure": {"cell": {"a": 4.628, "b": 13.893, "c": 6.732}, "sites": [["Zr", "4k", 0, 0, 0.2528], ["Zr", "8n", 0, 0.3324, 0.2509], ["Ta", "2b", 0.5, 0, 0], ["Ir", "2c", 0.5, 0, 0.5], ["Ir", "4i", 0, 0.1683, 0], ["Ir", "4j", 0, 0.1676, 0.5]], "relaxed_in": "r²SCAN", "starting_structure": "a calculated one from the Alexandria database"}, "values": {"unscreened_plasma_energy_of_free_electrons_eV": 4.23, "least_unscreened_plasma_energy_over_polarisations_eV": 3.91, "polarisation_of_plasmon_and_onset": "along c", "lowest_plasmon_eV": 11.88, "interband_onset_eV": null, "reflectance_percent": {"450 nm": 54, "550 nm": 59, "633 nm": 61, "650 nm": 62}, "permittivity_at_633_nm": {"ε1": -5.0, "ε2": 26}, "interband_ε2": {"0.5 eV": 86, "0.75 eV": 58, "1 eV": 48, "1.25 eV": 40, "1.5 eV": 35, "2 eV": 25, "3 eV": 14, "5 eV": 13}, "plasmonic_quality_−ε1/ε2_at_633_nm": 0.19, "colour_CIELAB": {"L*": 81, "a*": 1, "b*": 4, "C*": 4}, "sunlight_absorbed_by_an_opaque_piece_percent": 37, "daylight_through_a_10_nm_film_percent": 19, "width_of_hyperbolic_range_eV": 0.0, "absorption_of_a_small_sphere_in_water_um2_per_um3": {"400 to 700 nm": 14, "700 to 1350 nm": 3.8}, "mean_interband_ε2_from_800_to_2500_nm": 50}, "ground_state": {"method": "r²SCAN", "program": "dft", "energy_above_hull_meV_per_atom": 117, "magnetic_order": "none"}, "notes_on_the_results": {"notes": ["The free electrons' plasma energy is 4.23 eV (4.0 along a, 3.9 along b and 4.7 along c). The plasmon is given for light polarised along c, where the crystal conducts best. That polarisation's ε₁ first rises through zero at 3.12 eV, but with an ε₂ of 13 that is too damped to count as a plasmon. The lowest zero that is sharp, or has little loss, is the plasmon at 11.88 eV.", "Up to 8 eV, the mean ε₂ of the transitions between bands has a local peak of 17 at 4.3 eV. For light polarised along c, the ε₂ of the transitions between bands is already over 1 at 0.3 eV, the lowest energy that is looked at, so no onset is given. A clear window, in which it stays under 1 just above the plasmon, is looked for only where the plasmon lies under 5 eV.", "At 633 nm, depending on the polarisation, it reflects 62% along a, 65% along b and 57% along c, a contrast of 7 points by the unrounded values.", "The absorption of a small sphere of it in water has no strong, clear peak between 0.5 and 5 eV, but rises to 41 μm² per μm³ by 5 eV. The sphere's plasmon needs ε₁ near −3.5 and a small ε₂.", "From 1.24 eV to 1.41 eV, ε₁ is negative for one polarisation and positive for another, and that is the widest of several such stretches. But to count as hyperbolic it has to be larger in size than ε₂ in both, and no such range is 0.05 eV wide. Within that stretch it comes nearest at 1.32 eV, where ε is −3.7 + 39i along a, 0.97 + 41i along b and −13 + 36i along c."]}, "run_times": {"this_property": ["r²SCAN single point with independent-particle optics (12 atoms, 320 k-points, 80-point k-mesh for the optics, 211 bands, k·p interpolation between the k-points): 4.1 min on 4 vCPUs (Intel Xeon)."]}}